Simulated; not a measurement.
{"material": "amorphous SiO₂/largely crystalline HfO₂ with an oxide layer of 75% Be and 25% Ca", "family": "dipole layers between amorphous silica and largely crystalline hafnia", "design": {"dopant": "Be", "codopant": "Ca", "share": 25}, "added_cations_1e14_per_cm2": {"Be": 5.44, "Ca": 1.81}, "method": "Learned potentials made this structure. NEP89 quenched the two films, and PET-MAD relaxed them, and then, with every mass set to 25 u, melted the middle of the stack at 5000 K, held it at 3200 K for 4.5 ps, cooled it to 1400 K in 9 ps and then to 100 K, and relaxed it. r²SCAN at 500 eV (PAW, Γ point, dipole correction) then relaxed it for up to 12 steps, towards 0.12 eV/Å. Atoms tagged 0 stayed where the potentials put them, and those tagged 2 moved as one body. The undoped stacks' and crystalline oxides' values were calculated beforehand in the DFT code, with the same PAW files. A threshold shift is the vacuum step of a blank, which is the same stack with a layer of HfO₂, less this stack's.", "check_against_measurements": "This method missed its check: for six elements, differences between mean shifts were 0.32 V off, where 0.25 was allowed and predicting no change gives 0.44. That supports a large change's direction, and not its size. The other quantities are unchecked. No measured shift was compared for Be. No measured shift was compared for Ca.", "limits": "There is no silicon channel, gate metal or fixed charge, and the layer was put at the interface by hand. The potentials have no explicit long-range electrostatics. PET-MAD's energies favour large dipoles more than r²SCAN's do, so it probably exaggerates differences between layers. The slab's free faces can set its gap. The melt's height is fixed by an assumed volume for each oxide, which the added thickness mostly repeats.", "note": "This is one small glass. Its step scatters from glass to glass by 0.6 to 1.2 V, depending on the layer, so only the mean of many is a prediction. A state's shares are as the DFT code divides it among the atoms, and another division would give other shares.", "zero_of_the_shifts": "The blank only adds HfO₂ to HfO₂, which should shift nothing, yet its vacuum step lies 0.26 ± 0.05 V from that of the stack with no layer, for an unknown cause. So the zero of these shifts is unsure by about that much, and those from the blank were mostly more negative than the measured ones. This layer's mean shift is negative from the blank and positive from the stack with no layer, so the calculation doesn't show which way it moves a threshold.", "threshold_shift_of_all_cells_V": {"mean": -0.222, "standard_error": 0.069, "cells": 128, "mean_from_the_stack_with_no_layer": 0.042}, "r2SCAN": {"vacuum_step_hafnia_less_silica_eV": -1.057, "slab_gap_eV": 3.909, "highest_filled_state_shares": {"Si": 0.0, "O": 0.93, "Hf": 0.07, "Be": 0.0, "Ca": 0.0}, "lowest_empty_state_shares": {"Si": 0.0, "O": 0.41, "Hf": 0.58, "Be": 0.0, "Ca": 0.01}, "threshold_shift_V": -0.417, "largest_force_left_eV_per_angstrom": 0.09, "dopants": {"Be": {"effective_coordination_number": 3.31, "oxygen_bond_angstrom": 1.597, "share_of_its_oxygens_on_Si": 0.44, "share_of_its_oxygens_on_Hf": 0.75}, "Ca": {"effective_coordination_number": 5.38, "oxygen_bond_angstrom": 2.419, "share_of_its_oxygens_on_Si": 0.17, "share_of_its_oxygens_on_Hf": 0.92}}, "Si_O_Si_bridges": 43, "oxygens_on_one_Si": 10, "O_O_bonds": 0}, "structure_from_the_learned_potentials": {"cell_angstrom": [10.5, 10.5, 28.0], "elements": "Si Si O O O O O Si O O Si O O O Si O O O Si O O Si Si O O O O Si O O O O Si O Si O Si O Si O O O O O Si O Si Si Si O O Si Si O O O O O O Si O O O O O Si O Si Si O Si O O O O Hf O Hf Hf Hf O O O O O O Hf Hf Hf O O O Hf Hf Hf O O O O O Hf O O O O Hf Hf O O Hf O Hf O O O Hf Hf O O O Hf Hf O O Hf O Hf Hf O Hf O Hf O O O O O O O O O O O O Be Ca Be O Ca O O O Be O Be O Be Be O O", "tags": "0001110101000000110010010001101100011110110111111000000001011011000101102221221221121121121221121121222211112222121212121211112221221111111122221111111111111111", "positions_angstrom": [[7.484, 8.54, 6.323], [7.099, 0.85, 6.312], [1.597, 6.34, 5.981], [4.334, 0.592, 12.667], [4.801, 5.093, 12.014], [9.01, 0.497, 11.026], [4.735, 9.194, 8.99], [1.461, 9.506, 11.062], [6.748, 2.186, 5.445], [1.066, 0.406, 10.34], [2.865, 2.581, 6.448], [6.34, 3.605, 7.556], [8.898, 7.745, 6.37], [1.711, 3.65, 6.011], [1.023, 4.974, 6.622], [5.766, 0.5, 7.211], [1.337, 5.694, 15.294], [8.343, 3.755, 14.108], [5.43, 6.338, 6.086], [4.28, 2.982, 5.808], [6.65, 1.623, 13.459], [6.027, 9.98, 8.462], [9.657, 0.68, 8.142], [0.048, 2.299, 11.834], [5.428, 6.012, 7.702], [2.886, 7.628, 7.938], [1.308, 4.886, 8.224], [5.76, 5.904, 13.027], [1.256, 4.528, 12.907], [9.919, 5.189, 6.43], [6.785, 0.015, 9.79], [9.691, 5.953, 13.852], [6.574, 5.019, 8.338], [10.076, 2.051, 8.936], [5.82, 3.424, 6.015], [1.452, 3.662, 10.353], [7.87, 9.834, 10.791], [4.554, 2.922, 13.991], [0.867, 5.902, 13.78], [6.456, 7.503, 5.657], [5.225, 2.688, 11.341], [9.518, 4.576, 11.637], [7.07, 8.876, 7.871], [1.513, 7.161, 13.066], [5.018, 4.189, 10.714], [6.346, 4.703, 9.9], [8.708, 4.927, 13.026], [5.202, 2.002, 12.83], [9.773, 8.226, 9.482], [3.097, 2.569, 8.047], [2.08, 8.963, 5.851], [1.762, 10.338, 6.682], [2.645, 7.499, 6.333], [8.332, 1.097, 7.331], [2.472, 10.2, 8.126], [7.482, 9.965, 5.511], [10.321, 6.966, 8.381], [2.798, 8.877, 10.421], [4.007, 6.961, 5.644], [0.499, 3.852, 11.659], [6.242, 3.704, 16.311], [2.395, 1.121, 5.927], [9.534, 9.722, 8.848], [3.777, 4.383, 9.685], [0.201, 0.15, 7.011], [9.241, 6.435, 7.26], [7.943, 5.784, 7.951], [10.3, 1.383, 10.541], [3.154, 8.936, 8.859], [0.371, 8.37, 10.65], [2.389, 3.856, 9.025], [5.884, 4.93, 5.359], [5.566, 4.178, 20.625], [5.568, 7.679, 20.618], [8.094, 0.685, 20.819], [8.529, 7.894, 18.388], [8.091, 7.683, 20.816], [4.309, 0.678, 22.202], [2.641, 9.53, 15.995], [9.559, 4.181, 22.214], [2.839, 7.675, 20.809], [8.353, 8.304, 10.374], [2.051, 6.23, 18.918], [0.319, 0.691, 20.621], [9.495, 6.183, 18.136], [9.334, 1.146, 16.864], [4.311, 4.176, 22.208], [7.9, 2.421, 15.591], [9.917, 10.102, 15.593], [5.599, 2.43, 22.582], [0.947, 9.005, 14.881], [0.315, 4.179, 20.631], [9.56, 7.682, 22.203], [6.311, 9.335, 16.764], [9.918, 4.216, 18.414], [3.16, 2.424, 22.637], [4.373, 9.595, 17.256], [8.839, 3.771, 16.801], [0.351, 9.433, 22.565], [1.12, 0.098, 16.762], [1.728, 9.429, 21.098], [0.317, 7.677, 20.62], [2.843, 0.682, 20.812], [3.161, 9.426, 22.623], [6.959, 5.642, 19.032], [7.961, 0.926, 18.472], [5.638, 4.28, 18.365], [8.782, 0.716, 14.358], [8.41, 5.937, 22.636], [9.563, 0.682, 22.205], [5.57, 0.689, 20.623], [1.724, 2.429, 21.111], [6.781, 2.461, 18.998], [5.599, 9.43, 22.57], [1.307, 4.049, 17.707], [6.976, 5.931, 21.107], [0.378, 0.68, 18.521], [8.091, 4.182, 20.828], [1.853, 1.972, 19.01], [3.161, 5.931, 22.633], [3.339, 7.661, 18.661], [6.978, 9.433, 21.106], [9.556, 2.245, 19.014], [5.413, 7.434, 12.672], [5.316, 9.254, 13.195], [9.496, 9.745, 18.844], [4.308, 7.676, 22.197], [1.723, 5.926, 21.11], [8.412, 9.432, 22.634], [2.536, 5.432, 16.803], [0.35, 5.933, 22.582], [6.975, 2.432, 21.113], [2.848, 1.044, 14.878], [3.473, 3.9, 15.825], [2.215, 9.43, 19.001], [3.452, 9.146, 14.146], [4.378, 5.87, 17.83], [6.274, 9.283, 14.817], [6.892, 7.496, 17.226], [6.974, 9.597, 18.857], [8.412, 2.431, 22.641], [5.599, 5.93, 22.574], [0.351, 2.428, 22.584], [2.84, 4.178, 20.825], [3.374, 2.531, 14.972], [4.098, 0.886, 18.823], [1.717, 8.561, 13.58], [2.656, 7.629, 16.757], [7.629, 5.678, 15.965], [6.849, 0.856, 16.737], [7.339, 5.688, 12.656], [3.98, 3.113, 18.393], [2.472, 3.16, 18.333], [7.201, 9.838, 12.294], [5.01, 4.098, 15.191], [1.721, 9.866, 12.605], [7.711, 0.545, 13.266], [2.979, 0.194, 13.522], [5.561, 5.476, 14.567], [8.778, 8.842, 16.513]]}, "structure_after_r2SCAN": {"cell_angstrom": [10.5, 10.5, 28.0], "elements": "Si Si O O O O O Si O O Si O O O Si O O O Si O O Si Si O O O O Si O O O O Si O Si O Si O Si O O O O O Si O Si Si Si O O Si Si O O O O O O Si O O O O O Si O Si Si O Si O O O O Hf O Hf Hf Hf O O O O O O Hf Hf Hf O O O Hf Hf Hf O O O O O Hf O O O O Hf Hf O O Hf O Hf O O O Hf Hf O O O Hf Hf O O Hf O Hf Hf O Hf O Hf O O O O O O O O O O O O Be Ca Be O Ca O O O Be O Be O Be Be O O", "tags": "0001110101000000110010010001101100011110110111111000000001011011000101102221221221121121121221121121222211112222121212121211112221221111111122221111111111111111", "positions_angstrom": [[7.484, 8.54, 6.323], [7.099, 0.85, 6.312], [1.597, 6.34, 5.981], [4.35, 0.597, 12.593], [4.791, 5.084, 11.97], [9.021, 0.494, 11.012], [4.735, 9.194, 8.99], [1.462, 9.526, 11.047], [6.748, 2.186, 5.445], [1.075, 0.423, 10.316], [2.865, 2.581, 6.448], [6.34, 3.605, 7.556], [8.898, 7.745, 6.37], [1.711, 3.65, 6.011], [1.023, 4.974, 6.622], [5.766, 0.5, 7.211], [1.29, 5.727, 15.214], [8.379, 3.803, 13.985], [5.43, 6.338, 6.086], [4.28, 2.982, 5.808], [6.676, 1.662, 13.344], [6.027, 9.98, 8.462], [9.657, 0.68, 8.142], [0.045, 2.31, 11.827], [5.428, 6.012, 7.702], [2.886, 7.628, 7.938], [1.308, 4.886, 8.224], [5.78, 5.93, 12.925], [1.26, 4.551, 12.841], [9.919, 5.189, 6.43], [6.802, 0.03, 9.767], [9.712, 6.031, 13.683], [6.574, 5.019, 8.338], [10.076, 2.051, 8.936], [5.82, 3.424, 6.015], [1.476, 3.608, 10.326], [7.885, 9.831, 10.76], [4.571, 2.943, 13.881], [0.884, 5.946, 13.685], [6.456, 7.503, 5.657], [5.207, 2.678, 11.242], [9.539, 4.59, 11.52], [7.07, 8.876, 7.871], [1.598, 7.176, 12.98], [5.012, 4.194, 10.668], [6.358, 4.708, 9.893], [8.728, 4.973, 12.906], [5.213, 2.006, 12.737], [9.773, 8.227, 9.476], [3.097, 2.569, 8.047], [2.08, 8.963, 5.851], [1.762, 10.338, 6.682], [2.645, 7.499, 6.333], [8.332, 1.097, 7.331], [2.472, 10.2, 8.126], [7.482, 9.965, 5.511], [10.321, 6.966, 8.381], [2.791, 8.877, 10.414], [4.007, 6.961, 5.644], [0.507, 3.855, 11.61], [6.245, 3.708, 16.17], [2.395, 1.121, 5.927], [9.524, 9.716, 8.83], [3.78, 4.418, 9.638], [0.201, 0.15, 7.011], [9.241, 6.435, 7.26], [7.943, 5.784, 7.951], [10.308, 1.392, 10.536], [3.154, 8.936, 8.859], [0.364, 8.396, 10.643], [2.398, 3.855, 9.009], [5.884, 4.93, 5.359], [5.533, 4.182, 20.475], [5.535, 7.683, 20.468], [8.06, 0.689, 20.669], [8.569, 7.926, 18.271], [8.058, 7.687, 20.666], [4.276, 0.682, 22.052], [2.64, 9.518, 15.934], [9.526, 4.185, 22.064], [2.806, 7.679, 20.659], [8.353, 8.294, 10.355], [2.071, 6.216, 18.79], [0.286, 0.695, 20.471], [9.495, 6.193, 18.014], [9.349, 1.162, 16.74], [4.278, 4.18, 22.058], [7.917, 2.442, 15.462], [9.942, 10.124, 15.459], [5.566, 2.434, 22.432], [0.967, 8.975, 14.808], [0.282, 4.183, 20.481], [9.526, 7.686, 22.053], [6.323, 9.334, 16.66], [9.903, 4.227, 18.295], [3.127, 2.428, 22.487], [4.391, 9.568, 17.171], [8.842, 3.781, 16.671], [0.318, 9.437, 22.415], [1.127, 0.132, 16.628], [1.695, 9.433, 20.948], [0.284, 7.681, 20.47], [2.81, 0.686, 20.662], [3.128, 9.43, 22.473], [6.958, 5.61, 18.877], [7.942, 0.946, 18.338], [5.624, 4.276, 18.22], [8.804, 0.74, 14.234], [8.377, 5.94, 22.486], [9.53, 0.686, 22.056], [5.537, 0.693, 20.473], [1.691, 2.433, 20.961], [6.751, 2.466, 18.851], [5.566, 9.434, 22.42], [1.282, 4.06, 17.574], [6.942, 5.935, 20.957], [0.346, 0.712, 18.369], [8.058, 4.186, 20.678], [1.829, 1.988, 18.873], [3.128, 5.935, 22.484], [3.371, 7.655, 18.554], [6.945, 9.437, 20.956], [9.523, 2.267, 18.894], [5.424, 7.449, 12.535], [5.313, 9.25, 13.112], [9.508, 9.757, 18.728], [4.275, 7.68, 22.047], [1.69, 5.93, 20.96], [8.379, 9.436, 22.484], [2.529, 5.452, 16.695], [0.317, 5.937, 22.432], [6.942, 2.436, 20.963], [2.893, 1.07, 14.808], [3.485, 3.945, 15.69], [2.234, 9.432, 18.854], [3.462, 9.152, 14.074], [4.394, 5.897, 17.706], [6.275, 9.242, 14.719], [6.944, 7.512, 17.106], [6.989, 9.601, 18.729], [8.379, 2.435, 22.491], [5.566, 5.934, 22.424], [0.318, 2.432, 22.435], [2.807, 4.182, 20.675], [3.397, 2.559, 14.872], [4.046, 0.892, 18.684], [1.788, 8.569, 13.531], [2.666, 7.62, 16.656], [7.651, 5.689, 15.898], [6.857, 0.86, 16.598], [7.351, 5.714, 12.523], [3.942, 3.13, 18.238], [2.437, 3.172, 18.187], [7.206, 9.844, 12.25], [5.021, 4.132, 15.067], [1.731, 9.905, 12.578], [7.724, 0.572, 13.166], [3.013, 0.206, 13.478], [5.596, 5.52, 14.47], [8.817, 8.88, 16.398]]}, "run_times": ["melt and quench of 2 cells with the learned potential PET-MAD, 64 runs (160 atoms): 3,147 to 11,234 s each on 4 vCPUs (AMD EPYC, Intel Xeon).", "r²SCAN relaxation, 128 runs (160 atoms): 100 to 1,109 s each on 16 vCPUs (AMD EPYC, Intel Xeon).", "HSE06 single point, 4 runs (160 atoms): 388 to 697 s each on 16 vCPUs (AMD EPYC, Intel Xeon)."]}